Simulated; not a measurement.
{"formula": "Mg4NiPt3", "space_group": "I4/mmm", "property": "relaxed structure and formation energy", "method": {"name": "r²SCAN", "program": "our DFT code", "known_error": "On alloys and other crystals with few anions or none in our tests, it missed measured formation enthalpies by 0.05 eV per atom and volumes by 1.5% on average. Its competing phases and elements may have used any of our builds. Put on one zero, their energies agreed within 0.13 meV per atom in nine of ten, but about one magnetic run in fifty ended in another state."}, "notes": ["A learned potential took the relaxation's first steps, and DFT finished it. No distortion of lower symmetry was looked for, except any that an order of spins or orbitals brings, so the crystal may be unstable against one.", "The values with spin–orbit coupling rest on a further run, with no atom moved. All the others leave it out. In our tests on six compounds, our DFT code and VASP differed by 0.01 eV per atom on average in the coupling's effect on the formation energy.", "The hull is built from a list of measured and predicted phases of these elements, in the same method. Most of those were relaxed by a learned potential and then loosely by DFT, which in a few left the potential's cell as it was.", "In our tests the cohesive energies of 22 transition metals missed by 0.4 eV per atom on average, and a compound carries its elements' errors in proportion.", "The states at the Fermi level are averaged over about 0.1 eV.", "A label such as Pt1 counts that element's sites, in the structure's order.", "The formation energy is relative to hcp Mg, ferromagnetic fcc Ni and fcc Pt.", "Our list of phases has no other structure of this formula, so none was compared."], "caution": "Some of these results are doubtful; see the notes after them.", "values": {"formation_energy_eV_per_atom": -0.701, "energy_above_hull_meV_per_atom": 42, "cohesive_energy_eV_per_atom": 4.27, "band_gap_eV": 0.0, "states_at_fermi_level_per_eV_per_atom": 0.35, "unenhanced_sommerfeld_coefficient_mJ_per_K2_per_mol_of_atoms": 0.83, "density_g_per_cm3": 10.22, "volume_Å3_per_atom": 15.06, "magnetic_order": "none", "formation_energy_with_spin_orbit_eV_per_atom": -0.669, "band_gap_with_spin_orbit_eV": 0.0, "states_at_fermi_level_with_spin_orbit_per_eV_per_atom": 0.37, "dimensions_of_bonding": 3, "is_polar": false, "nearest_neighbours_Å": {"Mg–Ni": 2.69, "Mg–Pt": 2.69}, "neighbours": {"Mg": "6 Pt (4 at 2.69 and 2 at 2.72 Å), 2 Ni at 2.69 Å and 6 Mg (1 at 2.98, 1 at 3.04 and 4 at 3.16 Å)", "Ni": "8 Mg at 2.69 Å and 6 Pt (2 at 2.97 and 4 at 3.16 Å)", "Pt1": "8 Mg at 2.69 Å, 2 Pt at 3.04 Å and 4 Ni at 3.16 Å", "Pt2": "8 Mg (4 at 2.69 and 4 at 2.72 Å), 1 Ni at 2.97 Å and 5 Pt (1 at 3.04 and 4 at 3.16 Å)"}, "lowest_mixture_of_other_formulas": [{"formula": "MgPt", "space_group": "P4/mmm", "share_of_atoms": 0.5, "formation_energy_eV_per_atom": -0.912, "structure_is_by_analogy": true}, {"formula": "Mg3Pt2", "space_group": "C2/c", "share_of_atoms": 0.312, "formation_energy_eV_per_atom": -0.82, "structure_is_from": "our own calculations"}, {"formula": "MgNi2", "space_group": "P6_3/mmc", "share_of_atoms": 0.188, "formation_energy_eV_per_atom": -0.167, "structure_is_from": "the Materials Project"}], "energy_above_that_mixture_meV_per_atom": 42}, "structure": {"cell": {"a": 4.475, "c": 12.03}, "sites": [["Mg", "8g", 0, 0.5, 0.1237], ["Ni", "2a", 0, 0, 0], ["Pt", "2b", 0, 0, 0.5], ["Pt", "4e", 0, 0, 0.2471]], "relaxed_in": "r²SCAN", "before_relaxation": {"source": "a calculated one from the Alexandria database", "space_group": "I4/mmm", "cell": {"a": 4.534, "c": 12.094}, "sites": [["Mg", "8g", 0, 0.5, 0.1237], ["Ni", "2a", 0, 0, 0], ["Pt", "2b", 0, 0, 0.5], ["Pt", "4e", 0, 0, 0.2473]]}}, "notes_on_the_results": {"notes": ["In a separate calculation of its elastic constants at 0 K, a strain lowered the structure's energy, so it came out mechanically unstable. These values are for it undistorted.", "No lower state came from starting with parallel or opposed spins. The first, coarse run had moments, which died in the relaxation."]}, "run_times": {"relaxation_and_ground_state": ["The learned potential PET-OMat, first guess at the structure, which DFT may not use (8 atoms): 8 s on 4 vCPUs (AMD EPYC).", "Our DFT code, r²SCAN single point, 8 runs: from 7 s (8 atoms, 256 k-points, light settings) to 58 s (16 atoms, 128 k-points, spin-polarised, light settings) on 4 vCPUs, summing to 2.4 min.", "Our DFT code, r²SCAN single point, 2 runs (16 atoms, spin-polarised, light settings): 13 s (128 k-points) and 13 s (144 k-points) on 16 vCPUs (AMD EPYC).", "Our DFT code, r²SCAN relaxation, 2 runs (8 atoms, 288 k-points, spin-polarised, 5 steps): 10 to 11 s each on 16 vCPUs (AMD EPYC).", "Our DFT code, r²SCAN single point with band energies (8 atoms, 400 k-points, bands at 172 k-points): 21 s on 4 vCPUs (Intel Xeon).", "Our DFT code, r²SCAN single point with density of states (8 atoms, 147 k-points, 1,176-point k-mesh for the density of states): 17 s on 4 vCPUs (Intel Xeon).", "Our DFT code, r²SCAN+SOC single point with density of states (8 atoms, 147 k-points, 1,176-point k-mesh for the density of states): 13 s on 16 vCPUs (AMD EPYC).", "Together these used 29 vCPU-minutes."]}}